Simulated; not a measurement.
{"series": "Ions by the loss of Cl from MCl3(OAc), in the gas", "what_changes": "the central atom, M", "about": "These values are gathered from the members' own records, and the series may have further members that aren't given here. A pair of members is compared in the methods that have both. The methods disagree on it if two put it in opposite orders, each by more than any stated margin, and it's otherwise too close to tell if one is within that margin. Signs are counted likewise. A percentage is null where the mean size is within the margin. Agreement between methods doesn't show that they're right.", "quantities": [{"quantity": "the threshold at 0 K of dissociative attachment, with the electron on what is lost, in eV", "methods_and_checks": ["A threshold is the least energy that an electron has to bring for the parts at rest, with no barrier or resonance calculated, and a negative one means that the step gives out energy. Single points in PySCF, in a triple-zeta basis with diffuse functions (quadruple zeta for CCSD(T)), on ωB97X-D3(BJ) structures, with a shared spin–orbit shift and, unless the value is vertical, zero-point energy. A member may never have been made. Each ion has the lowest form that any start reached. Other isomers weren't searched for, and may lie lower. Thresholds of attachment aren't checked against measurements."], "members": [{"member": "e⁻ + TiCl3(OAc) → TiCl2(OAc) + Cl⁻", "note": "ωB97M-V is 0.39 eV from CCSD(T) for this value, so the main value is unsure. CCSD(T) is unsure, since its triples move it by 0.67 eV for this value.", "ωB97M-V": -0.56, "PBE0-D3(BJ)": -0.3, "r²SCAN-D4": 0.08, "B2GP-PLYP-D3(BJ)": -0.11, "CCSD(T)": -0.16}, {"member": "e⁻ + ZrCl3(OAc) → ZrCl2(OAc) + Cl⁻", "ωB97M-V": 1.1, "PBE0-D3(BJ)": 1.15, "r²SCAN-D4": 1.22, "B2GP-PLYP-D3(BJ)": 1.27, "CCSD(T)": 1.22}, {"member": "e⁻ + HfCl3(OAc) → HfCl2(OAc) + Cl⁻", "ωB97M-V": 1.62, "PBE0-D3(BJ)": 1.63, "r²SCAN-D4": 1.65, "B2GP-PLYP-D3(BJ)": 1.75, "CCSD(T)": 1.69}, {"member": "e⁻ + SiCl3(OAc) → SiCl2(OAc) + Cl⁻", "ωB97M-V": 1.25, "PBE0-D3(BJ)": 1.11, "r²SCAN-D4": 1.05, "B2GP-PLYP-D3(BJ)": 1.18, "CCSD(T)": 1.26}, {"member": "e⁻ + GeCl3(OAc) → GeCl2(OAc) + Cl⁻", "ωB97M-V": 0.18, "PBE0-D3(BJ)": 0.18, "r²SCAN-D4": 0.09, "B2GP-PLYP-D3(BJ)": 0.26}, {"member": "e⁻ + SnCl3(OAc) → SnCl2(OAc) + Cl⁻", "ωB97M-V": -0.06, "PBE0-D3(BJ)": -0.08, "r²SCAN-D4": -0.13, "B2GP-PLYP-D3(BJ)": -0.04}], "agreement": {"margin": 0.05, "all methods": {"on_each_member's_sign": {"agree": 4, "disagree": 1, "too_close_to_tell": 1}, "on_each_pair's_order": {"agree": 12, "disagree": 2, "too_close_to_tell": 1}}, "PBE0-D3(BJ) against ωB97M-V": {"on_each_member's_sign": {"agree": 6, "disagree": 0}, "on_each_pair's_order": {"agree": 14, "disagree": 0, "too_close_to_tell": 1}, "mean_difference": 0.0267, "mean_absolute_difference_as_percent_of_the_mean_size": 10.1, "mean_absolute_difference_in_changes_between_members_as_percent_of_their_mean_size": 14.1}, "r²SCAN-D4 against ωB97M-V": {"on_each_member's_sign": {"agree": 5, "disagree": 1}, "on_each_pair's_order": {"agree": 12, "disagree": 2, "too_close_to_tell": 1}, "mean_difference": 0.0717, "mean_absolute_difference_as_percent_of_the_mean_size": 24.1, "mean_absolute_difference_in_changes_between_members_as_percent_of_their_mean_size": 31.3}, "B2GP-PLYP-D3(BJ) against ωB97M-V": {"on_each_member's_sign": {"agree": 5, "disagree": 0, "too_close_to_tell": 1}, "on_each_pair's_order": {"agree": 14, "disagree": 1}, "mean_difference": 0.13, "mean_absolute_difference_as_percent_of_the_mean_size": 19.3, "mean_absolute_difference_in_changes_between_members_as_percent_of_their_mean_size": 19.7}, "CCSD(T) against ωB97M-V": {"on_each_member's_sign": {"agree": 4, "disagree": 0}, "on_each_pair's_order": {"agree": 5, "disagree": 0, "too_close_to_tell": 1}, "mean_difference": 0.15, "mean_absolute_difference_as_percent_of_the_mean_size": 13.2, "mean_absolute_difference_in_changes_between_members_as_percent_of_their_mean_size": 18.2}}}, {"quantity": "the threshold at 0 K of dissociative ionisation, in eV", "methods_and_checks": ["A threshold is the least energy that an electron has to bring for the parts at rest, with no barrier or resonance calculated, and a negative one means that the step gives out energy. Single points in PySCF, in a triple-zeta basis with diffuse functions (quadruple zeta for CCSD(T)), on ωB97X-D3(BJ) structures, with a shared spin–orbit shift and, unless the value is vertical, zero-point energy. A member may never have been made. Each ion has the lowest form that any start reached. Other isomers weren't searched for, and may lie lower. The check that follows covers only the members that are marked as within it. On 16 measured thresholds of dissociative ionisation (of halomethanes, three hydrides and three carbonyls), ωB97M-V is off by a mean of 0.25 eV (2.1%), which passes the limit of 3% that was set beforehand, as do its trends."], "members": [{"member": "e⁻ + TiCl3(OAc) → TiCl2(OAc)⁺ + Cl + 2 e⁻", "ωB97M-V": 11.15, "PBE0-D3(BJ)": 11.12, "r²SCAN-D4": 11.19, "B2GP-PLYP-D3(BJ)": 11.19, "CCSD(T)": 11.22}, {"member": "e⁻ + ZrCl3(OAc) → ZrCl2(OAc)⁺ + Cl + 2 e⁻", "ωB97M-V": 11.44, "PBE0-D3(BJ)": 11.36, "r²SCAN-D4": 11.44, "B2GP-PLYP-D3(BJ)": 11.47, "CCSD(T)": 11.49}, {"member": "e⁻ + HfCl3(OAc) → HfCl2(OAc)⁺ + Cl + 2 e⁻", "ωB97M-V": 11.53, "PBE0-D3(BJ)": 11.45, "r²SCAN-D4": 11.54, "B2GP-PLYP-D3(BJ)": 11.55, "CCSD(T)": 11.57}, {"member": "e⁻ + GeCl3(OAc) → GeCl2(OAc)⁺ (rearranged) + Cl + 2 e⁻", "note": "GeCl2(OAc)⁺ has 1 new Ge–O contact at a bonding distance (1.88 Å). So this value isn't comparable with an intact ion's.", "ωB97M-V": 10.92, "PBE0-D3(BJ)": 10.89, "r²SCAN-D4": 10.92, "B2GP-PLYP-D3(BJ)": 10.93}, {"member": "e⁻ + SnCl3(OAc) → SnCl2(OAc)⁺ + Cl + 2 e⁻", "ωB97M-V": 11.13, "PBE0-D3(BJ)": 11.08, "r²SCAN-D4": 11.16, "B2GP-PLYP-D3(BJ)": 11.1}], "agreement": {"margin": 0.05, "all methods": {"on_each_member's_sign": {"agree": 5, "disagree": 0}, "on_each_pair's_order": {"agree": 9, "disagree": 0, "too_close_to_tell": 1}}, "PBE0-D3(BJ) against ωB97M-V": {"on_each_member's_sign": {"agree": 5, "disagree": 0}, "on_each_pair's_order": {"agree": 9, "disagree": 0, "too_close_to_tell": 1}, "mean_difference": -0.054, "mean_absolute_difference_as_percent_of_the_mean_size": 0.5, "mean_absolute_difference_in_changes_between_members_as_percent_of_their_mean_size": 9.8}, "r²SCAN-D4 against ωB97M-V": {"on_each_member's_sign": {"agree": 5, "disagree": 0}, "on_each_pair's_order": {"agree": 9, "disagree": 0, "too_close_to_tell": 1}, "mean_difference": 0.016, "mean_absolute_difference_as_percent_of_the_mean_size": 0.1, "mean_absolute_difference_in_changes_between_members_as_percent_of_their_mean_size": 7.2}, "B2GP-PLYP-D3(BJ) against ωB97M-V": {"on_each_member's_sign": {"agree": 5, "disagree": 0}, "on_each_pair's_order": {"agree": 9, "disagree": 0, "too_close_to_tell": 1}, "mean_difference": 0.014, "mean_absolute_difference_as_percent_of_the_mean_size": 0.2, "mean_absolute_difference_in_changes_between_members_as_percent_of_their_mean_size": 10.5}, "CCSD(T) against ωB97M-V": {"on_each_member's_sign": {"agree": 3, "disagree": 0}, "on_each_pair's_order": {"agree": 3, "disagree": 0}, "mean_difference": 0.0533, "mean_absolute_difference_as_percent_of_the_mean_size": 0.5, "mean_absolute_difference_in_changes_between_members_as_percent_of_their_mean_size": 7.9}}}, {"quantity": "the threshold at 0 K of dissociative attachment, with the electron on what remains, in eV", "methods_and_checks": ["A threshold is the least energy that an electron has to bring for the parts at rest, with no barrier or resonance calculated, and a negative one means that the step gives out energy. Single points in PySCF, in a triple-zeta basis with diffuse functions (quadruple zeta for CCSD(T)), on ωB97X-D3(BJ) structures, with a shared spin–orbit shift and, unless the value is vertical, zero-point energy. A member may never have been made. Each ion has the lowest form that any start reached. Other isomers weren't searched for, and may lie lower. Thresholds of attachment aren't checked against measurements."], "members": [{"member": "e⁻ + TiCl3(OAc) → TiCl2(OAc)⁻ + Cl", "note": "ωB97M-V is 0.57 eV from CCSD(T) for this value, so the main value is unsure. CCSD(T) is unsure, since its triples move it by 1.03 eV for this value.", "ωB97M-V": 1.54, "PBE0-D3(BJ)": 1.88, "r²SCAN-D4": 2.5, "B2GP-PLYP-D3(BJ)": 2.05, "CCSD(T)": 2.11}, {"member": "e⁻ + ZrCl3(OAc) → ZrCl2(OAc)⁻ + Cl", "note": "The methods disagree on the spin of ZrCl2(OAc)⁻: the triplet is lower in PBE0-D3(BJ) and r²SCAN-D4, by up to 0.03 eV. The relaxed ZrCl2(OAc)⁻ is taken as the singlet in every method. In ωB97M-V, ZrCl2(OAc)⁻ is a mixture of spins (⟨S²⟩ is 0.23, against 0.00 for a pure singlet), and no energy is corrected for that.", "ωB97M-V": 3.71, "PBE0-D3(BJ)": 3.82, "r²SCAN-D4": 3.87, "B2GP-PLYP-D3(BJ)": 3.86, "CCSD(T)": 3.71}, {"member": "e⁻ + HfCl3(OAc) → HfCl2(OAc)⁻ + Cl", "ωB97M-V": 4.12, "PBE0-D3(BJ)": 4.21, "r²SCAN-D4": 4.33, "B2GP-PLYP-D3(BJ)": 4.14, "CCSD(T)": 3.96}, {"member": "e⁻ + GeCl3(OAc) → GeCl2(OAc)⁻ + Cl", "ωB97M-V": 0.0, "PBE0-D3(BJ)": 0.07, "r²SCAN-D4": 0.11, "B2GP-PLYP-D3(BJ)": 0.07}, {"member": "e⁻ + SnCl3(OAc) → SnCl2(OAc)⁻ (rearranged) + Cl", "note": "SnCl2(OAc)⁻ has 1 stretched or broken Sn–O bond (2.99 Å). So this value isn't comparable with an intact ion's.", "ωB97M-V": -0.28, "PBE0-D3(BJ)": -0.26, "r²SCAN-D4": -0.21, "B2GP-PLYP-D3(BJ)": -0.41}], "agreement": {"margin": 0.05, "all methods": {"on_each_member's_sign": {"agree": 4, "disagree": 0, "too_close_to_tell": 1}, "on_each_pair's_order": {"agree": 10, "disagree": 0}}, "PBE0-D3(BJ) against ωB97M-V": {"on_each_member's_sign": {"agree": 4, "disagree": 0, "too_close_to_tell": 1}, "on_each_pair's_order": {"agree": 10, "disagree": 0}, "mean_difference": 0.126, "mean_absolute_difference_as_percent_of_the_mean_size": 6.5, "mean_absolute_difference_in_changes_between_members_as_percent_of_their_mean_size": 5.4}, "r²SCAN-D4 against ωB97M-V": {"on_each_member's_sign": {"agree": 4, "disagree": 0, "too_close_to_tell": 1}, "on_each_pair's_order": {"agree": 10, "disagree": 0}, "mean_difference": 0.302, "mean_absolute_difference_as_percent_of_the_mean_size": 15.6, "mean_absolute_difference_in_changes_between_members_as_percent_of_their_mean_size": 15.0}, "B2GP-PLYP-D3(BJ) against ωB97M-V": {"on_each_member's_sign": {"agree": 4, "disagree": 0, "too_close_to_tell": 1}, "on_each_pair's_order": {"agree": 10, "disagree": 0}, "mean_difference": 0.124, "mean_absolute_difference_as_percent_of_the_mean_size": 9.1, "mean_absolute_difference_in_changes_between_members_as_percent_of_their_mean_size": 11.3}, "CCSD(T) against ωB97M-V": {"on_each_member's_sign": {"agree": 3, "disagree": 0}, "on_each_pair's_order": {"agree": 3, "disagree": 0}, "mean_difference": 0.137, "mean_absolute_difference_as_percent_of_the_mean_size": 7.8, "mean_absolute_difference_in_changes_between_members_as_percent_of_their_mean_size": 28.3}}}]}